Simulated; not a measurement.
{"formula": "Ba2TeF2", "space_group": "I4/mmm", "property": "lattice thermal conductivity", "of": {"temperature_K": 300}, "method": {"name": "the phonons' Boltzmann equation with three-phonon, four-phonon and isotope scattering, and wave-like tunnelling between branches, on forces from r²SCAN+rVV10", "program": "The DFT code, phono3py 4.13 and FourPhonon 1.3, with our own scripts for the force constants", "known_error": "In our test of r²SCAN near 300 K on 44 crystals that are bonded in three dimensions, it lay typically 13% above single crystals' measured values and 50% above polycrystals', and one in ten was off by a factor of 2."}, "notes": ["The crystal is taken as perfectly ordered, and any mixing of its elements on one kind of site, as in a solid solution, would usually lower the conductivity, and greatly if their masses differ widely.", "The conductivity is a mean over directions, for the perfect lattice as it is at 0 K, whether or not that survives to this temperature.", "The force constants were fitted to the forces in 102 randomly displaced supercells, with Born charges found by perturbation theory with r²SCAN.", "The strongest bonds set the cubic forces' share, which says little of a loosely held atom.", "The carriers' medians are weighted by the heat that each mode carries, and that of the free path needn't be the product of the other two. These medians follow whichever modes still carry the heat, so more scattering can raise them.", "Branches are counted from the lowest at each wavevector.", "The phonons' mesh has 2,890 wavevectors, and a listed mode's share of the heat is that of all its equivalent wavevectors together. The modes nearest Γ also stand for the longer waves that the mesh misses, so their shares, and those of the lowest frequencies, depend on the mesh.", "Tunnelling between branches is in the conductivity, and is left out of the shares of the heat and of the medians.", "The grains' walls are taken to scatter every phonon. The values by axis within one grain have the bulk crystal's tunnelling.", "Wavevectors q are in the reciprocal axes of the conventional cell.", "The values leave out spin–orbit coupling.", "The remaining notes are on the crystal's structure and ground state.", "The gap in r²SCAN+rVV10 is typically 20 to 30% too narrow, by our tests.", "With spin–orbit coupling a gap in r²SCAN+rVV10 is usually too narrow, so it needn't be nearer the real one than the gap without."], "values": {"conductivity_W_per_m_K": 4.1, "conductivity_by_axis_W_per_m_K": {"a": 4.8, "b": 4.8, "c": 2.7}, "isotopically_pure_conductivity_W_per_m_K": 4.2, "conductivity_in_100_nm_grains_W_per_m_K": 2.9, "conductivity_by_axis_within_one_100_nm_grain_W_per_m_K": {"a": 3.5, "b": 3.5, "c": 1.7}, "frequency_below_which_heat_is_carried_in_100_nm_grains_cm-1": {"50%": 64, "90%": 202}, "percent_of_heat_by_the_lowest_three_branches_in_100_nm_grains": 62, "lattice_thermal_diffusivity_mm2_per_s": 2.8, "isochoric_heat_capacity_MJ_per_m3_K": 1.49, "heat_carriers": {"median_free_path_nm": 20, "median_speed_km_per_s": 1.8, "median_lifetime_ps": 11, "percent_of_heat_capacity_that_carries_half_the_heat": 3.1}, "frequency_below_which_heat_is_carried_cm-1": {"50%": 52, "90%": 104}, "percent_of_heat_by_frequency_cm-1": {"0 to 25": 24, "25 to 50": 24, "50 to 75": 26, "75 to 100": 15, "100 to 125": 3, "125 to 150": 1, "150 to 175": 0, "175 to 200": 0, "200 to 225": 2, "225 to 250": 2, "over 250": 3}, "percent_of_heat_by_branch": {"1": 14, "2": 34, "3": 24, "4": 5, "5": 6, "6": 4, "7 to 15": 13}, "modes_that_carry_the_most_heat": [{"branch": 2, "at": "q = (1/17, 0, 1/5)", "equivalent_wavevectors": 8, "frequency_cm-1": 13, "speed_km_per_s": 2.0, "lifetime_ps": 480, "percent_of_heat": 6.7}, {"branch": 2, "at": "q = (1/17, 1/17, 0)", "equivalent_wavevectors": 4, "frequency_cm-1": 16, "speed_km_per_s": 2.4, "lifetime_ps": 410, "percent_of_heat": 4.1}, {"branch": 3, "at": "q = (1/17, 0, 0)", "equivalent_wavevectors": 4, "frequency_cm-1": 18, "speed_km_per_s": 3.9, "lifetime_ps": 130, "percent_of_heat": 4.1}, {"branch": 3, "at": "q = (0, 0, 1/5)", "equivalent_wavevectors": 2, "frequency_cm-1": 16, "speed_km_per_s": 3.4, "lifetime_ps": 130, "percent_of_heat": 1.7}, {"branch": 2, "at": "q = (2/17, 0, 2/5)", "equivalent_wavevectors": 8, "frequency_cm-1": 26, "speed_km_per_s": 1.8, "lifetime_ps": 120, "percent_of_heat": 1.0}, {"branch": 3, "at": "q = (1/17, 0, 1/5)", "equivalent_wavevectors": 8, "frequency_cm-1": 24, "speed_km_per_s": 3.6, "lifetime_ps": 22, "percent_of_heat": 1.0}, {"branch": 3, "at": "q = (2/17, 1/17, 0)", "equivalent_wavevectors": 8, "frequency_cm-1": 37, "speed_km_per_s": 3.6, "lifetime_ps": 24, "percent_of_heat": 0.9}, {"branch": 3, "at": "q = (2/17, 0, 0)", "equivalent_wavevectors": 4, "frequency_cm-1": 35, "speed_km_per_s": 3.7, "lifetime_ps": 40, "percent_of_heat": 0.8}], "heat_capacity_weighted_anharmonic_linewidth_percent_of_frequency": 1.7, "cubic_forces_at_classical_thermal_displacements_percent_of_harmonic": 21, "four_phonon_percent_of_heat_carrying_phonons_scattering": 12, "tunnelling_percent_of_conductivity": 2}, "structure": {"cell": {"a": 4.364, "c": 13.847}, "sites": [["Ba", "4e", 0, 0, 0.3568], ["Te", "2a", 0, 0, 0], ["F", "4d", 0, 0.5, 0.25]], "relaxed_in": "r²SCAN+rVV10", "starting_structure": "a calculated one from the Alexandria database"}, "ground_state": {"method": "r²SCAN+rVV10", "program": "dft", "energy_above_hull_meV_per_atom": 0, "magnetic_order": "none"}, "notes_on_the_results": {"notes": ["The conductivity would be 17% higher without four-phonon scattering, and 4% lower in the relaxation-time approximation.", "Our own correction for the longest sound waves, which phono3py's mesh samples poorly, gives 8% of the conductivity.", "Tunnelling isn't calculated again for the mean values without four-phonon scattering, with one isotope of each element and in grains, but is held at 0.09 W/(m K).", "By the fitted force constants, the lowest optical mode at Γ is 83 cm⁻¹, moving the atoms mostly perpendicular to c, with 62% of its kinetic energy on Ba and 35% on Te; and the lowest mode of the waves that double the cell, at the zone-boundary point q = (0, 0, 1), is 38 cm⁻¹, moving the atoms mostly perpendicular to c, with 89% of its kinetic energy on Ba and 11% on F. Under 40 cm⁻¹ the fit can be off by tens of cm⁻¹, and can hide a weak instability.", "A separate calculation of its harmonic spectrum, by frozen waves, found no imaginary mode at its own wavevectors."]}, "run_times": {"this_property": ["Drawing of randomly displaced supercells: 1 s on 4 vCPUs (Intel Xeon).", "r²SCAN+rVV10 single point, 84 runs: from 10 s (20 atoms, 6 k-points) to 28 s (30 atoms, 6 k-points) on 4 vCPUs (AMD EPYC), summing to 22 min.", "r²SCAN+rVV10 single point, 22 runs (30 atoms): from 7 s to 11 s (both of those: 2×2×2 k-mesh) on 16 vCPUs (AMD EPYC), summing to 3.5 min.", "r²SCAN DFPT permittivity and Born charges with their ground state (5 atoms, 147 k-points, further k-points of its own for the field's response): 33 s on 4 vCPUs (AMD EPYC).", "phono3py and FourPhonon, phonon Boltzmann transport with three-phonon scattering and randomly sampled four-phonon processes, after a fit of force constants to given forces (5 atoms, 2,890 three-phonon q-points): 3.0 min on 16 vCPUs (AMD EPYC).", "Together these used 3.2 vCPU-hours."]}}